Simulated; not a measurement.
{"formula": "ZrP", "space_group": "P6_3/mmc", "property": "optical response and colour of a metal", "method": {"name": "r²SCAN", "program": "dft", "known_error": "In our tests on 21 metals, its reflectance near 633 nm missed the measured one by 4 percentage points in the median, but by 19 to 28 in copper, TiN and AuAl₂, and in an earlier test by 38 in VN."}, "notes": ["The spectrum is that of independent particles, without local fields or spin–orbit coupling. The free electrons' damping isn't calculated, but taken as 0.1 eV. The transitions between bands are smeared by 0.1 eV, and their lifetimes, which would smooth peaks and dips, are left out.", "A reflectance is a flat surface's at normal incidence, and the colour is that of its mirror reflection in daylight. They and ε are means over polarisations. The film is free-standing and has that mean ε, and the sunlight is AM1.5G. The sphere is far smaller than the wavelength, and a value for a range is a mean over photon energy.", "The lowest plasmon is taken as the first energy at which ε₁ rises through zero with an ε₂ under 2, or under 5 if that zero is sharp. The strongest peak of energy loss can lie far higher. Over 8 eV ε₁ often grazes zero, so the plasmon can be many eV wide, and another zero could have counted. Its energy hasn't been tested against measurement."], "caution": "The crystal's structure or ground state is in some doubt; see the notes after the results.", "structure": {"cell": {"a": 3.71, "c": 12.558}, "sites": [["Zr", "4f", "1/3", "2/3", 0.616], ["P", "2a", 0, 0, 0], ["P", "2c", "1/3", "2/3", 0.25]], "relaxed_in": "r²SCAN", "starting_structure": "a calculated one from the Materials Project"}, "values": {"unscreened_plasma_energy_of_free_electrons_eV": 3.25, "least_unscreened_plasma_energy_over_polarisations_eV": 2.49, "polarisation_of_plasmon_and_onset": "across c", "lowest_plasmon_eV": 18.91, "interband_onset_eV": null, "reflectance_percent": {"450 nm": 41, "550 nm": 51, "633 nm": 54, "650 nm": 54}, "permittivity_at_633_nm": {"ε1": -2.7, "ε2": 20}, "interband_ε2": {"0.5 eV": 47, "0.75 eV": 39, "1 eV": 33, "1.25 eV": 30, "1.5 eV": 25, "2 eV": 19, "3 eV": 9.9, "5 eV": 9.4}, "plasmonic_quality_−ε1/ε2_at_633_nm": 0.14, "colour_CIELAB": {"L*": 76, "a*": 0, "b*": 10, "C*": 10}, "sunlight_absorbed_by_an_opaque_piece_percent": 45, "daylight_through_a_10_nm_film_percent": 29, "width_of_hyperbolic_range_eV": 0.0, "absorption_of_a_small_sphere_in_water_um2_per_um3": {"400 to 700 nm": 17, "700 to 1350 nm": 5.5}, "mean_interband_ε2_from_800_to_2500_nm": 34}, "ground_state": {"method": "r²SCAN", "program": "dft", "energy_above_hull_meV_per_atom": 0, "magnetic_order": "none"}, "notes_on_the_results": {"notes": ["The free electrons' plasma energy is 3.25 eV (3.6 across c and 2.5 along c). The plasmon is given for light polarised across c, where the crystal conducts best. That polarisation's ε₁ first rises through zero at 1.88 eV, but with an ε₂ of 15 that is too damped to count as a plasmon. The lowest zero that is sharp, or has little loss, is the plasmon at 18.91 eV.", "For light polarised across c, the ε₂ of the transitions between bands is already over 1 at 0.3 eV, the lowest energy that is looked at, so no onset is given. A clear window, in which it stays under 1 just above the plasmon, is looked for only where the plasmon lies under 5 eV.", "At 633 nm, by axis, ε is 0.31 + 15i across c and −8.7 + 30i along c. Depending on the polarisation, it reflects 48% across c and 65% along c, a contrast of 17 points.", "The absorption of a small sphere of it in water has no strong, clear peak between 0.5 and 5 eV, but rises to 50 μm² per μm³ by 5 eV. The sphere's plasmon needs ε₁ near −3.5 and a small ε₂.", "From 0.32 eV to 1.75 eV, ε₁ is negative for one polarisation and positive for another, and that is the widest of several such stretches. But to count as hyperbolic it has to be larger in size than ε₂ in both, and no such range is 0.05 eV wide. Within that stretch it comes nearest at 1.48 eV, where ε is −6.6 + 20i across c and 12 + 35i along c.", "The remaining notes are on the crystal's structure and ground state.", "Learned potentials relaxed some other structures of this formula and put them higher, and DFT didn't calculate them, so one may still be lower."]}, "run_times": {"this_property": ["r²SCAN single point with independent-particle optics (8 atoms, 576 k-points, 64 empty bands): 4.3 min on 4 vCPUs (AMD EPYC)."]}}